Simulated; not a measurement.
{"formula": "C14H12N2O", "space_group": "P-1", "property": "orbital make-up of the electronic states", "method": {"name": "r²SCAN+rVV10, with Löwdin's projections of the states", "program": "our DFT code", "known_error": "In our tests on 61 crystals, our DFT code and VASP agreed within 0.05 eV on a centre and 1 point on a share nine times in ten, but another choice of orbitals often changes a share by 10 to 60% of itself, and typically moves a centre by 0.1 eV, or by 0.3 for an early metal's d and 0.7 for a metal's p."}, "notes": ["Our DFT code projects the states on free atoms' orbitals, made orthogonal by Löwdin's method, and our own script averages over energy, so counts and shares are approximate.", "A shell's centre is the mean energy of the middle 80% of its filled states, over all its element's atoms, and its marks are the means around their 10% and 90% points. Its count includes its share of the bonds, so a formally empty shell has one too.", "Energies are from the valence-band top, and states are counted down to −12 eV. A shell may have gaps between its marks, so its centre is a mean and needn't be a level. Weight in a distant band can pull a mark far out, and the centre too.", "The shares of the highest filled and the lowest empty state are means over any states that are degenerate with them. Those within 0.3 eV can differ, since a flatter band nearby can outweigh that state.", "The rest of the states lies in shells that aren't named, such as most elements' outer s, or in no orbital, as between the atoms.", "The remaining notes are on the crystal's structure and ground state.", "In a crystal of molecules, the gap in r²SCAN+rVV10 was typically 35 to 45% narrower than by G₀W₀ in our tests."], "caution": "Some of these results are doubtful; see the notes after them.", "structure": {"cell": {"a": 6.824, "b": 9.072, "c": 9.229, "alpha": 84.3, "beta": 78.04, "gamma": 69.56}, "sites": [["C", "2i", -0.0225, 0.3308, 0.141], ["C", "2i", 0.0105, 0.1701, 0.0906], ["C", "2i", 0.1111, 0.6277, 0.7033], ["C", "2i", 0.184, 0.4686, 0.6632], ["C", "2i", 0.1997, 0.2098, 0.1056], ["C", "2i", 0.1981, 0.7002, 0.4553], ["C", "2i", 0.2074, 0.8225, 0.3495], ["C", "2i", 0.2622, 0.4304, 0.5169], ["C", "2i", 0.2757, 0.2208, 0.6537], ["C", "2i", 0.2752, 0.5425, 0.4031], ["C", "2i", 0.2883, 0.7901, 0.2024], ["C", "2i", 0.3342, 0.0496, 0.6811], ["C", "2i", 0.3542, 0.5124, 0.2516], ["C", "2i", 0.3604, 0.6352, 0.1529], ["H", "2i", 0.0151, 0.8352, 0.0203], ["H", "2i", 0.0621, 0.5724, 0.9384], ["H", "2i", 0.0399, 0.908, 0.8258], ["H", "2i", 0.1477, 0.9426, 0.3873], ["H", "2i", 0.2474, -0.0016, 0.6254], ["H", "2i", 0.2736, 0.1602, 0.2007], ["H", "2i", 0.2998, 0.0261, 0.7999], ["H", "2i", 0.3013, 0.232, 0.0053], ["H", "2i", 0.2962, 0.8854, 0.1232], ["H", "2i", 0.4095, 0.3922, 0.2154], ["H", "2i", 0.4197, 0.6142, 0.0359], ["H", "2i", 0.5037, 0.9919, 0.6397], ["O", "2i", 0.3211, 0.2717, 0.5083], ["N", "2i", 0.1191, 0.7388, 0.6003], ["N", "2i", 0.1942, 0.332, 0.7482]], "relaxed_in": "r²SCAN+rVV10", "starting_structure": "a measured one from the Crystallography Open Database"}, "values": {"filled_shells": {"C 2p": {"electrons_per_atom": 2.8, "centre_eV": -5.02, "lower_mark_eV": -9.6, "upper_mark_eV": -1.3}, "H 1s": {"electrons_per_atom": 0.7, "centre_eV": -5.85, "lower_mark_eV": -10.1, "upper_mark_eV": -3.2}, "O 2p": {"electrons_per_atom": 4.3, "centre_eV": -6.13, "lower_mark_eV": -10.7, "upper_mark_eV": -2.6}, "N 2p": {"electrons_per_atom": 3.6, "centre_eV": -3.55, "lower_mark_eV": -9.0, "upper_mark_eV": -0.8}}, "shares_within_0.3_eV_of_the_valence_band_top_percent": {"C 2p": 88, "N 2p": 10, "H 1s": 2, "the rest": 1}, "shares_within_0.3_eV_of_the_conduction_band_bottom_percent": {"C 2p": 80, "N 2p": 12, "O 2p": 3, "H 1s": 1, "the rest": 4}, "shares_of_the_highest_filled_state_percent": {"C 2p": 92, "N 2p": 6, "H 1s": 1, "the rest": 1}, "shares_of_the_lowest_empty_state_percent": {"C 2p": 78, "N 2p": 14, "O 2p": 2, "H 1s": 1, "the rest": 5}}, "ground_state": {"method": "r²SCAN+rVV10", "program": "our DFT code", "energy_above_hull_meV_per_atom": 208, "magnetic_order": "none"}, "notes_on_the_results": {"notes": ["What a shell has below the lowest energy that is counted, as in the 2s bands of N, O and F, is left out, so its count can be short. That limit may run through a band here, so the marks and centres of H 1s and O 2p may depend on it.", "The remaining notes are on the crystal's structure and ground state.", "Its volume ends 9% smaller than in the measured structure from which it began. The calculation leaves out thermal and zero-point expansion."]}, "run_times": {"this_property": ["Our DFT code, r²SCAN+rVV10 single point with density of states (58 atoms, 36 k-points, 378-point k-mesh for the density of states): 5.4 min on 16 vCPUs (Intel Xeon)."]}}